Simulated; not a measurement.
{"formula": "HfTiAg4", "space_group": "P4/mmm", "property": "relaxed structure and formation energy", "method": {"name": "r²SCAN", "program": "dft", "known_error": "On alloys and other crystals with few anions or none in our tests, it missed measured formation enthalpies by 0.05 eV per atom and volumes by 1.5% on average. Its competing phases and elements may have used any of our builds. Put on one zero, their energies agreed within 0.13 meV per atom in nine of ten, but about one magnetic run in fifty ended in another state."}, "notes": ["A learned potential took the relaxation's first steps, and DFT finished it. No distortion of lower symmetry was looked for, except any that an order of spins or orbitals brings, so the crystal may be unstable against one.", "The values with spin–orbit coupling rest on a further run, with no atom moved and the spins started along c. All the others leave it out.", "The hull is built from a list of measured and predicted phases of these elements, in the same method. Most of those were relaxed by a learned potential and then loosely by DFT, which in a few left the potential's cell as it was.", "In our tests the cohesive energies of 22 transition metals missed by 0.4 eV per atom on average, and a compound carries its elements' errors in proportion.", "The states at the Fermi level are averaged over about 0.1 eV.", "A label such as Ag1 counts that element's sites, in the structure's order.", "The formation energy is relative to hcp Hf, ω-Ti (lower in r²SCAN than its usual form) and fcc Ag.", "Our list of phases has no other structure of this formula, so none was compared.", "r²SCAN can give a metal moments that are too large, or that the real one lacks, and can choose the wrong order."], "values": {"formation_energy_eV_per_atom": 0.035, "energy_above_hull_meV_per_atom": 90, "cohesive_energy_eV_per_atom": 3.72, "band_gap_eV": 0.0, "states_at_fermi_level_per_eV_per_atom": 0.34, "unenhanced_sommerfeld_coefficient_mJ_per_K2_per_mol_of_atoms": 0.81, "density_g_per_cm3": 10.27, "volume_Å3_per_atom": 17.73, "magnetic_order": "ferromagnetic", "kind_of_order_is_decided_in_this_method": true, "net_moment_μB_per_formula_unit": 0.4, "formation_energy_with_spin_orbit_eV_per_atom": 0.032, "band_gap_with_spin_orbit_eV": 0.0, "states_at_fermi_level_with_spin_orbit_per_eV_per_atom": 0.35, "dimensions_of_bonding": 3, "is_polar": false, "nearest_neighbours_Å": {"Ag–Ag": 2.83, "Ti–Ag": 2.85, "Hf–Ag": 2.9}, "neighbours": {"Hf": "10 Ag (8 at 2.90 and 2 at 2.99 Å) and 4 Hf at 3.46 Å", "Ti": "10 Ag (8 at 2.85 and 2 at 2.88 Å) and 4 Ti at 3.46 Å", "Ag1": "5 Ag (4 at 2.83 and 1 at 2.91 Å), 4 Ti at 2.85 Å and 1 Hf at 2.99 Å", "Ag2": "5 Ag (4 at 2.83 and 1 at 3.12 Å), 1 Ti at 2.88 Å and 4 Hf at 2.90 Å"}, "lowest_mixture_of_other_formulas": [{"formula": "HfAg", "space_group": "P4/nmm", "share_of_atoms": 0.333, "formation_energy_eV_per_atom": -0.11, "structure_is_from": "the Materials Project"}, {"formula": "TiAg", "space_group": "P4/nmm", "share_of_atoms": 0.333, "formation_energy_eV_per_atom": -0.054, "structure_is_from": "the Materials Project"}, {"formula": "Ag", "share_of_atoms": 0.333}], "energy_above_that_mixture_meV_per_atom": 90}, "structure": {"cell": {"a": 3.459, "c": 8.892}, "sites": [["Hf", "1a", 0, 0, 0], ["Ti", "1d", 0.5, 0.5, 0.5], ["Ag", "2g", 0, 0, 0.3366], ["Ag", "2h", 0.5, 0.5, 0.1757]], "relaxed_in": "r²SCAN", "before_relaxation": {"source": "a calculated one from the Open Quantum Materials Database", "space_group": "P4/mmm", "cell": {"a": 3.478, "c": 8.859}, "sites": [["Hf", "1a", 0, 0, 0], ["Ti", "1d", 0.5, 0.5, 0.5], ["Ag", "2g", 0, 0, 0.3375], ["Ag", "2h", 0.5, 0.5, 0.1744]]}}, "run_times": {"relaxation_and_ground_state": ["The learned potential PET-MAD, first guess at the structure, which DFT may not use (6 atoms): 21 s on 4 vCPUs (AMD EPYC).", "r²SCAN single point, 12 runs: from 8 s (6 atoms, 294 k-points, light settings) to 76 s (12 atoms, 144 k-points, spin-polarised, light settings) on 4 vCPUs (Intel Xeon), summing to 6.2 min.", "r²SCAN single point, 4 runs (spin-polarised): from 13 s (12 atoms, 392 k-points) to 94 s (24 atoms, 196 k-points) on 16 vCPUs, summing to 2.8 min.", "r²SCAN relaxation (6 atoms, 384 k-points, spin-polarised, 5 steps): 25 s on 16 vCPUs (Intel Xeon).", "r²SCAN single point with band energies (6 atoms, 784 k-points, bands at 205 k-points, spin-polarised): 14 s on 16 vCPUs (Intel Xeon).", "r²SCAN single point with density of states (6 atoms, 216 k-points, 1,728-point k-mesh for the density of states, spin-polarised): 25 s on 4 vCPUs (Intel Xeon).", "r²SCAN+SOC single point with density of states (6 atoms, 216 k-points, 1,728-point k-mesh for the density of states): 63 s on 16 vCPUs (Intel Xeon).", "Together these used 1.7 vCPU-hours."]}}